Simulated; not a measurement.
{"formula": "Ta3AuN", "space_group": "Cmcm", "property": "relaxed structure and formation energy", "method": {"name": "r²SCAN", "program": "our DFT code", "known_error": "On compounds other than oxides and halides in our tests, it missed measured formation enthalpies by 0.06 eV per atom and volumes by 1.6% on average. Its competing phases and elements may have used any of our builds. Put on one zero, their energies agreed within 0.13 meV per atom in nine of ten, but about one magnetic run in fifty ended in another state."}, "notes": ["A learned potential took the relaxation's first steps, and DFT finished it. No distortion of lower symmetry was looked for, except any that an order of spins or orbitals brings, so the crystal may be unstable against one.", "The values with spin–orbit coupling rest on a further run, with no atom moved. All the others leave it out. In our tests on six compounds, our DFT code and VASP differed by 0.01 eV per atom on average in the coupling's effect on the formation energy.", "The hull is built from a list of measured and predicted phases of these elements, in the same method. Most of those were relaxed by a learned potential and then loosely by DFT, which in a few left the potential's cell as it was.", "In our tests the cohesive energies of 22 transition metals missed by 0.4 eV per atom on average, and a compound carries its elements' errors in proportion.", "The states at the Fermi level are averaged over about 0.1 eV.", "A label such as Ta1 counts that element's sites, in the structure's order.", "The formation energy is relative to bcc Ta, fcc Au and N₂ molecules.", "Our list of phases has no other structure of this formula, so none was compared."], "values": {"formation_energy_eV_per_atom": -0.609, "energy_above_hull_meV_per_atom": 70, "cohesive_energy_eV_per_atom": 7.02, "band_gap_eV": 0.0, "states_at_fermi_level_per_eV_per_atom": 0.43, "unenhanced_sommerfeld_coefficient_mJ_per_K2_per_mol_of_atoms": 1.0, "density_g_per_cm3": 16.64, "volume_Å3_per_atom": 15.04, "magnetic_order": "none", "formation_energy_with_spin_orbit_eV_per_atom": -0.633, "band_gap_with_spin_orbit_eV": 0.0, "states_at_fermi_level_with_spin_orbit_per_eV_per_atom": 0.44, "dimensions_of_bonding": 3, "is_polar": false, "nearest_neighbours_Å": {"Ta–N": 2.11, "Ta–Au": 2.82}, "neighbours": {"Ta1": "2 N at 2.25 Å (164° apart), 3 Au (2 at 2.92 and 1 at 3.00 Å) and 10 Ta (4 at 3.06, 2 at 3.08 and 4 at 3.11 Å)", "Ta2": "2 N at 2.11 Å (94° apart), 3 Au at 2.82 Å and 9 Ta at 2.88 to 3.11 Å", "Au": "9 Ta (6 at 2.82, 2 at 2.92 and 1 at 3.00 Å) and 2 Au at 3.08 Å", "N": "6 Ta (4 at 2.11 and 2 at 2.25 Å) [NTa₆ octahedron, angles 86 to 94°]"}, "lowest_mixture_of_other_formulas": [{"formula": "Ta2N", "space_group": "P-31m", "share_of_atoms": 0.6, "formation_energy_eV_per_atom": -1.035, "structure_is_from": "the Materials Project"}, {"formula": "Ta3Au2", "space_group": "I4/mmm", "share_of_atoms": 0.3, "formation_energy_eV_per_atom": -0.172, "structure_is_by_analogy": true}, {"formula": "TaAu4", "space_group": "I4/mmm", "share_of_atoms": 0.1, "formation_energy_eV_per_atom": -0.062, "structure_is_from": "Alexandria"}], "energy_above_that_mixture_meV_per_atom": 70}, "structure": {"cell": {"a": 3.083, "b": 10.954, "c": 8.908}, "sites": [["Ta", "4c", 0, 0.0285, 0.25], ["Ta", "8f", 0, 0.3703, 0.0263], ["Au", "4c", 0, 0.7545, 0.25], ["N", "4a", 0, 0, 0]], "relaxed_in": "r²SCAN", "before_relaxation": {"source": "a calculated one from the Alexandria database", "space_group": "Cmcm", "cell": {"a": 3.111, "b": 11.033, "c": 8.957}, "sites": [["Ta", "4c", 0, 0.0267, 0.25], ["Ta", "8f", 0, 0.3713, 0.0267], ["Au", "4c", 0, 0.7527, 0.25], ["N", "4a", 0, 0, 0]]}}, "notes_on_the_results": {"notes": ["No lower state came from starting with parallel or opposed spins."]}, "run_times": {"relaxation_and_ground_state": ["The learned potential PET-MAD, first guess at the structure, which DFT may not use (10 atoms): 16 s on 4 vCPUs (AMD EPYC).", "Our DFT code, r²SCAN single point, 7 runs (10 atoms): from 12 s (240 k-points, light settings) to 30 s (648 k-points) on 4 vCPUs (AMD EPYC), summing to 2.3 min.", "Our DFT code, r²SCAN single point, 4 runs (20 atoms, 120 k-points, spin-polarised, light settings): 12 to 23 s each on 16 vCPUs (AMD EPYC), summing to 68 s.", "Our DFT code, r²SCAN relaxation (10 atoms, 288 k-points, 6 steps): 10 s on 16 vCPUs (AMD EPYC).", "Our DFT code, r²SCAN single point with band energies (10 atoms, 324 k-points, bands at 274 k-points): 15 s on 16 vCPUs (AMD EPYC).", "Our DFT code, r²SCAN single point with density of states (10 atoms, 144 k-points, 1,152-point k-mesh for the density of states): 9 s on 16 vCPUs (AMD EPYC).", "Our DFT code, r²SCAN+SOC single point with density of states (10 atoms, 144 k-points, 1,152-point k-mesh for the density of states): 29 s on 16 vCPUs (AMD EPYC).", "Together these used 45 vCPU-minutes."]}}